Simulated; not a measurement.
{"material": "amorphous Nb₇₂Ge₁₄Zr₁₄ oxide", "family": "optical oxide films and glasses", "design": {"base": "Nb", "second": "Ge", "second_percent": 14, "third": "Zr", "third_percent": 14, "fourth": null, "fourth_percent": 0}, "nominal_atomic_percent": {"Ge": 4.17, "Nb": 21.43, "O": 70.24, "Zr": 4.17}, "method": "One cell of this glass, which learned potentials quenched from the melt and DFT then relaxed. One cell's values scatter about the glass's. Springs kept the hot anions from pairing. So fast a quench leaves more disorder than a real glass has, and the composition may really crystallise or unmix. VASP then calculated the cells in r²SCAN+rVV10 at one k-point, without spin. A cell counts as relaxed if no force is over 0.15 eV/Å. A learned potential proposes how the ions follow a strain or a field, and directions in which it slides are pinned. That can leave one cell's modulus a fifth too high. The moduli are Voigt's averages, an upper bound. Neighbours are counted within 1.32 times the cation's usual distance to its three nearest anions, and their means are over the cations. The mean bond length averages each kind of bond's median. The formation energy is from the elements' crystals and molecules, whose runs had their own cutoff and k-meshes, with no correction. The electrons' responses are plain r²SCAN's. The spectrum is of independent electrons on a finer mesh, with the empty bands raised by HSE06's shift. Tauc's line is fitted where α is 30,000 to 200,000 per cm, and no gap is given where it ends well below the cells' lowest transitions. The index is at 633 nm, from ε∞ in a finite field, with that spectrum's dispersion.", "check_against_measurements": {"summary": "Against measurements on dense films and bulk glasses of oxides and oxynitrides, this method's mean error, and its root-mean-square error in a change, were: density 1% low and 5% (45 cases); Young's modulus 18% low and 21% (29 cases); index 1% high and 3% (34 cases); dielectric constant κ 3% low and 37% (76 cases); Tauc gap 13% low and 23% (31 cases, and 1 with no value). Over amorphous materials of all sorts, they were 1% high and 2% for 50 bond lengths, and 1% high and 13% for 53 coordination numbers. No formation energy or thermal conductivity was compared.", "properties": {"density": {"bar": "met", "least_change_taken_as_resolved": "12%"}, "Young's modulus": {"bar": "missed, with an error in a change of 21% (23% among films), against a bar of 11% and 64% for predicting no change", "least_change_taken_as_resolved": "26%"}, "refractive index": {"bar": "missed, with an error in a change of 4.1% among films, against a bar of 3.5% and 19% for predicting no change", "least_change_taken_as_resolved": "7%"}, "dielectric constant κ": {"bar": "missed, with an error in a change of 37% (45% among films), against a bar of 15% and 90% for predicting no change", "least_change_taken_as_resolved": "57%"}, "Tauc gap": {"bar": "missed, with an error in a change of 23%, against a bar of 9% and 39% for predicting no change", "least_change_taken_as_resolved": "26%"}, "mean bond length": {"bar": "missed, with an error in a change of 2.7% among films, against a bar of 2% and 22% for predicting no change", "least_change_taken_as_resolved": "4%"}, "mean coordination number": {"bar": "missed, with an error in a change of 13% (15% among films), against a bar of 10% and 69% for predicting no change", "least_change_taken_as_resolved": "17%"}}}, "atoms_in_the_cell": {"Ge": 4, "Nb": 22, "O": 71, "Zr": 4}, "density_g_per_cm3": 4.751, "youngs_modulus_gpa": 88.126, "mean_coordination": 5.667, "mean_bond_length_angstrom": 1.973, "formation_energy_ev_per_atom": -2.799, "static_dielectric_constant": 24.485, "refractive_index": 2.204, "tauc_gap_ev": 4.17, "bulk_modulus_gpa": 60.397, "shear_modulus_gpa": 35.06, "electronic_dielectric_constant": 4.613, "hse06_gap_between_levels_at_gamma_ev": 4.165, "failures": [], "structure_from_the_learned_potential": {"cubic_cell_side_angstrom": 11.106, "positions_angstrom": {"Ge": [[4.772, 8.323, 10.91], [8.945, 5.411, 3.502], [2.32, 1.714, 8.798], [2.43, 0.902, 0.604]], "Nb": [[8.458, 0.296, 4.996], [5.723, 10.292, 5.801], [6.045, 0.157, 10.471], [2.613, 7.44, 3.646], [4.358, 3.381, 6.578], [8.307, 10.696, 1.55], [0.246, 4.56, 9.048], [2.432, 3.893, 1.812], [5.411, 6.928, 6.662], [2.852, 10.678, 6.522], [7.808, 3.14, 7.972], [9.126, 4.38, 0.307], [5.382, 4.672, 3.776], [10.665, 1.668, 6.976], [9.229, 6.149, 6.557], [1.094, 6.945, 0.161], [0.787, 10.149, 9.399], [4.695, 10.049, 2.487], [8.434, 10.458, 8.276], [5.997, 3.835, 0.204], [10.089, 8.612, 2.695], [7.669, 7.02, 9.542]], "O": [[9.849, 10.776, 6.768], [7.75, 6.982, 6.121], [3.848, 3.668, 2.916], [4.021, 0.185, 5.213], [10.449, 3.451, 10.497], [5.541, 8.347, 5.505], [6.726, 0.847, 5.457], [4.577, 9.999, 7.253], [4.546, 10.012, 10.414], [2.062, 7.163, 1.925], [0.643, 2.731, 5.971], [5.338, 5.32, 5.797], [10.774, 7.631, 1.24], [8.177, 4.403, 6.718], [5.855, 4.646, 1.862], [8.377, 8.641, 8.877], [9.579, 9.837, 4.382], [1.843, 3.523, 9.152], [7.296, 5.022, 3.875], [3.662, 7.104, 7.292], [5.941, 10.116, 3.82], [9.989, 5.073, 4.907], [4.817, 8.441, 1.558], [4.113, 6.27, 3.658], [5.602, 5.279, 10.248], [10.589, 7.573, 6.256], [7.993, 11.044, 10.752], [1.275, 4.511, 3.142], [3.991, 3.737, 0.267], [4.103, 4.455, 8.073], [6.081, 2.743, 7.52], [7.739, 3.912, 9.656], [5.337, 3.142, 4.839], [1.682, 6.147, 9.126], [5.824, 1.963, 10.589], [7.595, 9.964, 6.491], [1.044, 0.202, 6.106], [2.904, 4.025, 5.626], [0.593, 1.225, 8.619], [2.009, 5.154, 0.378], [6.347, 6.648, 8.277], [10.789, 5.831, 10.524], [0.597, 8.599, 3.763], [10.089, 10.432, 9.357], [3.239, 1.509, 10.274], [3.6, 7.134, 10.506], [1.222, 10.979, 11.079], [10.239, 3.364, 7.982], [8.236, 6.065, 11.091], [8.705, 1.397, 8.003], [1.656, 2.251, 1.41], [9.705, 4.731, 2.085], [8.216, 0.67, 3.132], [6.631, 10.967, 8.68], [2.442, 10.858, 8.491], [2.199, 8.988, 5.931], [9.419, 1.8, 5.398], [9.187, 6.142, 8.462], [0.742, 8.887, 7.914], [7.804, 3.234, 0.917], [0.474, 5.335, 7.13], [10.151, 10.348, 1.699], [8.087, 8.986, 2.041], [3.523, 0.288, 1.804], [9.19, 7.131, 3.446], [6.45, 8.099, 10.535], [3.306, 1.832, 7.319], [6.162, 10.871, 1.308], [3.352, 9.139, 3.558], [1.772, 6.512, 5.161], [1.256, 8.545, 10.389]], "Zr": [[3.532, 5.137, 9.892], [1.0, 4.542, 5.16], [1.608, 7.14, 7.224], [0.046, 9.43, 5.694]]}}, "structure_relaxed_by_dft": {"cubic_cell_side_angstrom": 11.026, "positions_angstrom": {"Ge": [[4.615, 8.313, 11.006], [8.869, 5.466, 3.464], [2.456, 1.613, 8.714], [2.684, 0.741, 0.601]], "Nb": [[8.292, 0.498, 4.5], [5.809, 10.065, 5.894], [5.712, 0.309, 10.328], [2.534, 7.458, 3.705], [4.383, 3.351, 6.479], [8.272, 10.759, 1.242], [0.336, 4.388, 9.054], [2.415, 3.813, 1.749], [5.293, 6.917, 6.483], [2.856, 10.426, 6.451], [7.781, 3.087, 7.996], [9.132, 4.407, 0.342], [5.344, 4.684, 3.736], [10.555, 1.505, 7.017], [9.095, 6.087, 6.526], [1.102, 6.855, 0.154], [0.81, 10.069, 9.34], [4.856, 10.002, 2.589], [8.28, 10.313, 8.406], [6.065, 4.008, 0.207], [9.927, 8.621, 2.529], [7.397, 6.922, 9.582]], "O": [[9.729, 10.559, 6.933], [7.637, 6.82, 5.909], [3.874, 3.713, 2.836], [4.086, 0.077, 5.259], [10.477, 3.38, 10.556], [5.521, 8.276, 5.204], [6.856, 0.728, 5.662], [4.474, 9.55, 7.172], [4.205, 9.989, 10.6], [1.961, 7.034, 2.001], [0.626, 2.625, 6.054], [5.353, 5.211, 5.762], [10.645, 7.599, 1.169], [8.232, 4.254, 6.679], [5.806, 4.878, 1.82], [8.29, 8.587, 9.153], [9.326, 9.919, 4.326], [1.96, 3.378, 9.129], [7.27, 4.903, 3.829], [3.53, 6.955, 7.081], [6.206, 10.236, 3.839], [9.922, 5.088, 4.841], [5.018, 8.364, 1.7], [4.046, 6.307, 3.766], [5.67, 5.472, 10.088], [10.439, 7.532, 6.27], [7.827, 0.029, 10.42], [1.224, 4.217, 3.111], [4.08, 3.807, 0.191], [4.134, 4.446, 7.991], [6.059, 2.74, 7.529], [7.764, 3.97, 9.654], [5.326, 3.074, 4.749], [1.72, 6.046, 9.044], [5.953, 2.116, 10.563], [7.358, 9.529, 6.859], [1.013, 0.105, 6.086], [2.873, 3.988, 5.589], [0.676, 1.135, 8.607], [1.916, 5.021, 0.316], [6.189, 6.887, 8.07], [10.664, 5.789, 10.335], [0.432, 8.624, 3.692], [10.05, 10.319, 9.461], [3.527, 1.373, 10.163], [3.459, 7.063, 10.666], [1.397, 10.823, 11.016], [10.195, 3.226, 8.064], [8.084, 6.049, 0.113], [8.635, 1.351, 7.996], [1.819, 2.15, 1.226], [9.739, 4.827, 2.079], [8.086, 1.009, 2.706], [6.319, 10.958, 8.615], [2.544, 10.753, 8.396], [2.11, 8.792, 5.68], [9.447, 1.663, 5.278], [8.811, 6.207, 8.393], [0.841, 8.867, 7.813], [7.778, 3.333, 1.027], [0.358, 5.239, 7.137], [10.082, 10.401, 1.588], [8.012, 9.062, 1.825], [3.688, 0.387, 1.97], [8.966, 7.197, 3.349], [6.212, 8.202, 10.369], [3.375, 1.792, 7.215], [6.129, 10.826, 1.176], [3.357, 9.141, 3.457], [1.608, 6.383, 5.077], [1.244, 8.424, 10.283]], "Zr": [[3.558, 5.147, 9.758], [0.937, 4.383, 5.122], [1.499, 7.031, 7.126], [10.94, 9.386, 5.647]]}}, "run_times": ["melt and quench on the learned potential PET-MAD-S 1.6 (with VASP's single points, to correct its pressure), 6 runs (97 to 104 atoms): 8,528 to 11,333 s each on 4 vCPUs (AMD EPYC).", "r²SCAN+rVV10 relaxation in VASP, 6 runs (97 to 104 atoms): 852 to 2,145 s each on 16 vCPUs (AMD EPYC, Intel Xeon).", "r²SCAN response to a field in VASP, 4 runs (97 to 101 atoms): 3,506 to 5,817 s each on 16 vCPUs (AMD EPYC, Intel Xeon).", "r²SCAN response to a field in VASP (again, by damped steps, as the Born charges had missed their sum rule) (101 atoms): 7,959 s on 16 vCPUs (AMD EPYC).", "r²SCAN+rVV10 force constants in VASP, 4 runs (97 to 101 atoms): 1,032 to 1,455 s each on 16 vCPUs (AMD EPYC, Intel Xeon).", "r²SCAN+rVV10 elastic constants in VASP, 6 runs (97 to 104 atoms): 1,633 to 4,077 s each on 16 vCPUs (AMD EPYC, Intel Xeon).", "HSE06 levels in VASP, 4 runs (97 to 101 atoms): 211 to 520 s each on 16 vCPUs (AMD EPYC, Intel Xeon).", "r²SCAN optical spectrum in VASP, 4 runs (97 to 101 atoms): 535 to 1,979 s each on 16 vCPUs (AMD EPYC, Intel Xeon)."]}